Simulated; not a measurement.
{"formula": "Mg8Pd2Au", "space_group": "Immm", "property": "electric field gradients and quadrupole couplings", "method": {"name": "r²SCAN", "program": "dft", "known_error": "These runs use's own PAW data, which differ from the ground state's."}, "notes": ["The gradients are for atoms at rest. Vzz is the tensor's principal value of largest size. A coupling is the size of eQVzz/h, for the isotope's tabulated quadrupole moment Q (Stone, IAEA, INDC(NDS)-0833, 2021). A site's number counts its element's sites in the structure's order.", "Spin–orbit coupling is left out, which can move the gradients at and beside Au. In our tests it moved some heavy elements' by next to nothing, and Bi's in Bi₂Se₃ by over half."], "caution": "Some of these results are doubtful; see the notes after them.", "structure": {"cell": {"a": 4.45, "b": 7.346, "c": 12.616}, "sites": [["Mg", "4g", 0, 0.3098, 0], ["Mg", "4i", 0, 0, 0.1453], ["Mg", "8l", 0, 0.2176, 0.341], ["Pd", "4j", 0.5, 0, 0.3088], ["Au", "2b", 0, 0.5, 0.5]], "relaxed_in": "r²SCAN", "starting_structure": "a calculated one from the Alexandria database"}, "values": {"sites": {"Mg1": {"Vzz_1e21_V_per_m2": -1.35, "asymmetry": 0.9, "isotope": "25Mg", "quadrupole_coupling_size_MHz": 6.49, "highest_NQR_line_MHz": 1.74}, "Mg2": {"Vzz_1e21_V_per_m2": 1.12, "asymmetry": 0.32, "isotope": "25Mg", "quadrupole_coupling_size_MHz": 5.41, "highest_NQR_line_MHz": 1.59}, "Mg3": {"Vzz_1e21_V_per_m2": 0.96, "asymmetry": 0.07, "isotope": "25Mg", "quadrupole_coupling_size_MHz": 4.63, "highest_NQR_line_MHz": 1.39}, "Pd": {"Vzz_1e21_V_per_m2": null}, "Au": {"Vzz_1e21_V_per_m2": 12.0, "asymmetry": 0.8, "Vzz_axis": "along c", "isotope": "197Au", "quadrupole_coupling_size_MHz": 158, "highest_NQR_line_MHz": 87.0}}}, "ground_state": {"method": "r²SCAN", "program": "dft", "energy_above_hull_meV_per_atom": 32, "magnetic_order": "none"}, "notes_on_the_results": {"notes": ["In 10²¹ V/m², Vzz comes out as +0.12 (asymmetry 0.89) at Pd. That isn't given as a value, since it changes much with the k-points.", "By Löwdin's projections in the DFT code, Au's d orbitals hold 9.81 electrons, and dxy + dx²−y² − (dxz + dyz)/2 − dz² is 0.00, with z along the axis of Vzz. These counts move charge from anions to cations, so they compare only between sites with like neighbours, and to about 0.03 electron. A positive imbalance makes Vzz more positive, but uneven p orbitals, which aren't counted, often outweigh it.", "The gradient at Au is less sure than the known error says. Those of linear gold(I) were 11 to 38% too small, and those of square-planar gold(III) up to 1.9 mm/s off, most of all where the measured one is near zero.", "At Mg1, Mg2 and Mg3, a coarser mesh of k-points may change the gradient by up to a quarter, or by 0.04 × 10²¹ V/m² where it is small.", "Where the asymmetry is near 1, Vzz's sign and axis say little."]}, "run_times": {"this_property": ["r²SCAN single point with electric field gradients (11 atoms, 960 k-points): 1.7 min on 4 vCPUs (Intel Xeon).", "r²SCAN single point with electric field gradients on a coarser k-mesh as a check (11 atoms, 480 k-points): 27 s on 4 vCPUs (Intel Xeon).", "r²SCAN single point (11 atoms, 480 k-points): 11 s on 16 vCPUs (AMD EPYC).", "Together these used 11 vCPU-minutes."]}}